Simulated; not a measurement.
{"formula": "Sc2Co3Ga5", "space_group": "Ibam", "property": "altermagnetism and spin splitting", "method": {"name": "r²SCAN", "program": "dft", "known_error": "Its classing of a given order agreed with a second analysis for all 137 antiferromagnets in our tests, so it is as sure as the calculated order and structure."}, "notes": ["The remaining notes are on the crystal's structure and ground state.", "r²SCAN puts the magnetic metals Cr, Fe and Co too low in energy beside many of their compounds, so one that has been made can seem unstable, most of all where that element is among its competing phases.", "r²SCAN can give a metal moments that are too large, or that the real one lacks, and can choose the wrong order."], "structure": {"cell": {"a": 9.236, "b": 12.36, "c": 5.236}, "sites": [["Sc", "8j", 0.2193, 0.3485, 0], ["Co", "4a", 0, 0, 0.25], ["Co", "8j", 0.0769, 0.6535, 0], ["Ga", "4b", 0.5, 0, 0.25], ["Ga", "8g", 0, 0.1991, 0.25], ["Ga", "8j", 0.1927, 0.0803, 0]], "relaxed_in": "r²SCAN", "starting_structure": "a calculated one from the Alexandria database"}, "values": {"is_altermagnet": false, "largest_spin_moment_within_a_sphere_μB": 0.87}, "ground_state": {"method": "r²SCAN", "program": "dft", "energy_above_hull_meV_per_atom": 47, "magnetic_order": "antiferromagnetic"}, "notes_on_the_results": {"notes": ["In the calculated order, spins are parallel out to 5.24 Å, and opposed in all of the Co1–Co1 pairs at 7.71 Å and in none at 7.85 Å. An element's sites are numbered as they come in the structure. The real crystal's pattern can be another.", "It isn't an altermagnet, since a translation takes one spin's atoms to the other's, which makes the two spins' bands the same at every k-point. None of the orders that were searched is one."]}}